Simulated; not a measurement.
{"formula": "TaVGeC", "space_group": "P6_3mc", "property": "plasma frequency and Fermi velocity", "method": {"name": "r²SCAN", "program": "The DFT code and BoltzTraP2 26.3.1", "known_error": "In our tests on 28 metals, its plasma frequencies missed the measured ones by 13% in the median and were mostly too high, most of all in the magnets Fe and FeSn, at 1.7 and 2.6 times the measured."}, "notes": ["BoltzTraP2 interpolated the bands from 192 irreducible k-points. The sums over the Fermi surface are at 300 K, without spin–orbit coupling. The plasma frequency is Drude's, unscreened. All electrons are taken to have one mean free path λ, which isn't calculated. Correlations that make electrons heavier are left out."], "structure": {"cell": {"a": 3.138, "c": 12.184}, "sites": [["Ta", "2b", "1/3", "2/3", 0], ["V", "2b", "1/3", "2/3", 0.3186], ["Ge", "2b", "1/3", "2/3", 0.6676], ["C", "2a", 0, 0, 0.4009]], "relaxed_in": "r²SCAN", "starting_structure": "a calculated one from the Open Quantum Materials Database"}, "values": {"plasma_frequency_eV": 4.16, "rms_fermi_velocity_1e5_m_per_s": 4.72, "resistivity_times_mean_free_path_1e-16_ohm_m2": 15.0, "lowest_plasma_frequency_eV": 4.11, "highest_plasma_frequency_eV": 4.26, "resistivity_times_mean_free_path_along_best_axis_1e-16_ohm_m2": 14.9, "resistivity_times_mean_free_path_along_worst_axis_1e-16_ohm_m2": 15.1}, "ground_state": {"method": "r²SCAN", "program": "dft", "energy_above_hull_meV_per_atom": 22, "magnetic_order": "none"}, "notes_on_the_results": {"notes": ["The plasma frequency is 4.11 eV in the ab plane and 4.26 along c, with a root mean square of 4.16. On their own k-mesh, these sums have 0.39 states per eV and atom at the Fermi level.", "The resistivity times λ is 15.1 × 10⁻¹⁶ Ω m² in the ab plane and 14.9 along c, with a harmonic mean of 15.0."]}, "run_times": {"this_property": ["r²SCAN single point with band energies, 2 runs (8 atoms, 588 k-points): 18 s (bands at 81 k-points) and 33 s (bands at 192 k-points) on 4 vCPUs (AMD EPYC).", "r²SCAN single point with band energies (8 atoms, 588 k-points, bands at 320 k-points): 16 s on 16 vCPUs (AMD EPYC).", "BoltzTraP2, band interpolation and Boltzmann transport, 2 runs (8 atoms, 6 bands): 5 s (81 irreducible k-points) and 7 s (192 irreducible k-points) on 4 vCPUs (AMD EPYC).", "Together these used 8.5 vCPU-minutes."]}}